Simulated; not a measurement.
{"formula": "In4Sn3Bi2", "space_group": "C2/m", "property": "plasma frequency and Fermi velocity", "method": {"name": "r²SCAN+rVV10", "program": "The DFT code and BoltzTraP2 26.3.1", "known_error": "In our tests on 28 metals, its plasma frequencies missed the measured ones by 13% in the median and were mostly too high, most of all in the magnets Fe and FeSn, at 1.7 and 2.6 times the measured."}, "notes": ["BoltzTraP2 interpolated the bands from 12570 irreducible k-points. The sums over the Fermi surface are at 300 K, without spin–orbit coupling. The plasma frequency is Drude's, unscreened. All electrons are taken to have one mean free path λ, which isn't calculated. Correlations that make electrons heavier are left out."], "values": {"plasma_frequency_eV": 5.61, "rms_fermi_velocity_1e5_m_per_s": 8.44, "resistivity_times_mean_free_path_1e-16_ohm_m2": 14.3, "lowest_plasma_frequency_eV": 5.06, "highest_plasma_frequency_eV": 6.07, "resistivity_times_mean_free_path_along_best_axis_1e-16_ohm_m2": 12.7, "resistivity_times_mean_free_path_along_worst_axis_1e-16_ohm_m2": 16.6}, "structure": {"cell": {"a": 7.116, "b": 5.42, "c": 13.597, "beta": 101.58}, "sites": [["In", "4i", 0.1682, 0, 0.4485], ["In", "4i", 0.4112, 0, 0.0999], ["Sn", "2a", 0, 0, 0], ["Sn", "4i", 0.4942, 0, 0.6571], ["Bi", "4i", 0.1574, 0, 0.7735]], "relaxed_in": "r²SCAN+rVV10", "starting_structure": "a calculated one from the Alexandria database"}, "ground_state": {"method": "r²SCAN+rVV10", "program": "dft", "energy_above_hull_meV_per_atom": 81, "magnetic_order": "none"}, "notes_on_the_results": {"notes": ["The plasma frequency is 6.07 eV along b, 5.67 at 7° from c and 5.06 at 7° from the normal to the bc plane, with a root mean square of 5.61. On their own k-mesh, these sums have 0.48 states per eV and atom at the Fermi level.", "The resistivity times λ is 12.7 × 10⁻¹⁶ Ω m² along b, 14.1 at 7° from c and 16.6 at 7° from the normal to the bc plane, with a harmonic mean of 14.3."]}, "run_times": {"this_property": ["r²SCAN+rVV10 single point with band energies, 18 runs (9 atoms, 192 k-points): from 14 s (bands at 102 k-points) to 77 s (bands at 2,095 k-points) on 16 vCPUs, summing to 13 min.", "BoltzTraP2, band interpolation and Boltzmann transport, 4 runs (9 atoms, 8 bands): from 8 s (102 irreducible k-points) to 29 s (1,588 irreducible k-points) on 4 vCPUs (AMD EPYC), summing to 65 s.", "BoltzTraP2, band interpolation and Boltzmann transport, 2 runs (9 atoms, 8 bands): 68 s (4,746 irreducible k-points) and 6.8 min (12,570 irreducible k-points) on 32 vCPUs.", "Together these used 7.9 vCPU-hours."]}}